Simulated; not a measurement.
{"formula": "MgAuGa3", "space_group": "P2_1/m", "property": "orbital make-up of the electronic states", "method": {"name": "r²SCAN, with Löwdin's projections of the states", "program": "our DFT code", "known_error": "In our tests on 61 crystals, our DFT code and VASP agreed within 0.05 eV on a centre and 1 point on a share nine times in ten, but another choice of orbitals often changes a share by 10 to 60% of itself, and typically moves a centre by 0.1 eV, or by 0.3 for an early metal's d and 0.7 for a metal's p."}, "notes": ["Our DFT code projects the states on free atoms' orbitals, made orthogonal by Löwdin's method, and our own script averages over energy, so counts and shares are approximate.", "A shell's centre is the mean energy of the middle 80% of its filled states, over all its element's atoms, and its marks are the means around their 10% and 90% points. Its count includes its share of the bonds, so a formally empty shell has one too.", "Energies are from the Fermi level, and states are counted down to −12 eV, or −17 for Ga 4s and Ga 4p. A shell may have gaps between its marks, so its centre is a mean and needn't be a level. Weight in a distant band can pull a mark far out, and the centre too.", "Densities of states are of both spins, and are converged to about 5%, except beside narrow peaks and in dips. Those at the Fermi level are averaged over about 0.1 eV, so beside a steep edge they take in its tail.", "The rest of the states lies in shells that aren't named, such as most elements' outer s, or in no orbital, as between the atoms. Most metals' empty p shells aren't projected on, so their neighbours' counts and shares take in part of that weight.", "These states are calculated without spin–orbit coupling, which would split Au 5d."], "values": {"filled_shells": {"Au 5d": {"electrons_per_atom": 9.6, "centre_eV": -5.67, "lower_mark_eV": -6.7, "upper_mark_eV": -4.3}, "Ga 4s": {"electrons_per_atom": 1.2, "centre_eV": -6.24, "lower_mark_eV": -10.3, "upper_mark_eV": -1.5}, "Ga 4p": {"electrons_per_atom": 2.3, "centre_eV": -4.08, "lower_mark_eV": -8.8, "upper_mark_eV": -0.8}}, "states_at_the_fermi_level_per_eV_per_atom": 0.26, "mean_states_per_eV_per_atom_in_ranges_from_the_fermi_level": {"−1.5 to 0 eV": 0.31, "−0.3 to 0 eV": 0.23, "0 to 0.3 eV": 0.27, "0 to 1.5 eV": 0.3}, "shares_at_the_fermi_level_percent": {"Ga 4p": 56, "Ga 4s": 21, "Au 5d": 4, "the rest": 19}, "states_at_the_fermi_level_per_eV_per_atom_of_its_element": {"Au 5d": 0.052, "Ga 4s": 0.089, "Ga 4p": 0.24}}, "structure": {"cell": {"a": 5.46, "b": 5.296, "c": 6.275, "beta": 97.68}, "sites": [["Mg", "2e", 0.1309, 0.25, 0.3905], ["Au", "2e", 0.6664, 0.25, 0.5441], ["Ga", "2e", 0.9512, 0.25, 0.9071], ["Ga", "4f", 0.3693, 0.0049, 0.8193]], "relaxed_in": "r²SCAN", "starting_structure": "a calculated one from the Alexandria database"}, "ground_state": {"method": "r²SCAN", "program": "our DFT code", "energy_above_hull_meV_per_atom": 56, "magnetic_order": "none"}, "notes_on_the_results": {"notes": ["Within 1.5 eV of the Fermi level the density of states, per eV and atom and averaged over about 0.1 eV, is highest (0.37) at −0.70 eV. Within 1.5 eV of the Fermi level it is lowest (0.22) at −0.20 eV."]}, "run_times": {"this_property": ["Our DFT code, r²SCAN single point with density of states (10 atoms, 294 k-points, 1,716-point k-mesh for the density of states): 38 s on 16 vCPUs (AMD EPYC)."]}}